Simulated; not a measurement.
{"formula": "SrCl2·H2O", "space_group": "Pnma", "property": "orbital make-up of the electronic states", "method": {"name": "r²SCAN, with Löwdin's projections of the states", "program": "our DFT code", "known_error": "In our tests on 61 crystals, our DFT code and VASP agreed within 0.05 eV on a centre and 1 point on a share nine times in ten, but another choice of orbitals often changes a share by 10 to 60% of itself, and typically moves a centre by 0.1 eV, or by 0.3 for an early metal's d and 0.7 for a metal's p."}, "notes": ["Our DFT code projects the states on free atoms' orbitals, made orthogonal by Löwdin's method, and our own script averages over energy, so counts and shares are approximate.", "A shell's centre is the mean energy of the middle 80% of its filled states, over all its element's atoms, and its marks are the means around their 10% and 90% points. Its count includes its share of the bonds, so a formally empty shell has one too.", "What a shell has below the lowest energy that is counted, as in the 2s bands of N, O and F, is left out, so its count can be short.", "Energies are from the valence-band top, and states are counted down to −12 eV. A shell may have gaps between its marks, so its centre is a mean and needn't be a level. Weight in a distant band can pull a mark far out, and the centre too.", "The shares of the highest filled and the lowest empty state are means over any states that are degenerate with them. Those within 0.3 eV can differ, since a flatter band nearby can outweigh that state.", "The empty d shell of Sr is projected on for the shares, and not for the counts.", "The d shell of Sr is wide enough to take in part of the neighbours' states, so its weight in the filled states can be too high.", "The remaining notes are on the crystal's structure and ground state.", "The gap in r²SCAN is typically 20 to 30% too narrow, by our tests."], "caution": "Some of these results are doubtful; see the notes after them.", "structure": {"cell": {"a": 10.805, "b": 4.174, "c": 8.889}, "sites": [["Sr", "4c", 0.1883, 0.25, 0.1009], ["O", "4c", 0.1614, 0.25, 0.5969], ["H", "4c", 0.0943, 0.25, 0.6701], ["H", "4c", 0.1192, 0.25, 0.5007], ["Cl", "4c", 0.3776, 0.25, 0.8299], ["Cl", "4c", 0.3997, 0.25, 0.3823]], "relaxed_in": "r²SCAN", "starting_structure": "a calculated one from the Alexandria database"}, "values": {"filled_shells": {"O 2p": {"electrons_per_atom": 5.0, "centre_eV": -4.36, "lower_mark_eV": -7.5, "upper_mark_eV": -1.7}, "H 1s": {"electrons_per_atom": 0.3, "centre_eV": -7.01, "lower_mark_eV": -7.6, "upper_mark_eV": -3.7}, "Cl 3p": {"electrons_per_atom": 5.8, "centre_eV": -1.0, "lower_mark_eV": -1.9, "upper_mark_eV": -0.3}}, "shares_within_0.3_eV_of_the_valence_band_top_percent": {"Cl 3p": 96, "O 2p": 2, "Sr 4d": 1, "the rest": 1}, "shares_within_0.3_eV_of_the_conduction_band_bottom_percent": {"H 1s": 16, "Sr 4d": 3, "O 2p": 2, "Cl 3p": 2, "the rest": 76}, "shares_of_the_highest_filled_state_percent": {"Cl 3p": 96, "O 2p": 2, "the rest": 1}, "shares_of_the_lowest_empty_state_percent": {"H 1s": 15, "Sr 4d": 2, "O 2p": 2, "the rest": 81}}, "ground_state": {"method": "r²SCAN", "program": "our DFT code", "energy_above_hull_meV_per_atom": 0, "magnetic_order": "none"}, "notes_on_the_results": {"notes": ["The rest of the states lies in shells that aren't named, such as most elements' outer s, or in no orbital, as between the atoms. At the conduction-band bottom it is so large that the named shells are a poor description. Most metals' empty p shells aren't projected on, so their neighbours' counts and shares take in part of that weight.", "The remaining notes are on the crystal's structure and ground state.", "Learned potentials relaxed some other structures of this formula and put them higher, and DFT didn't calculate them, so one may still be lower."]}, "run_times": {"this_property": ["Our DFT code, r²SCAN single point with density of states, 2 runs (24 atoms, 54 k-points, 455-point k-mesh for the density of states): 35 to 43 s each on 16 vCPUs (Intel Xeon).", "Of these, the runs added for the analysis of the shells (methods run: r²SCAN) used 11 vCPU-minutes.", "Of these, the runs added for the analysis of the band edges (methods run: r²SCAN) used 9.3 vCPU-minutes.", "A calculation may also rest on runs that weren't added for it."]}}